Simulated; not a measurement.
{"formula": "Sr2Ge3O8", "space_group": "C2/m", "property": "vacancy", "of": {"defect": "Ge vacancy", "charge": 0}, "method": {"name": "r²SCAN supercell, relaxed in a fixed cell", "program": "dft", "known_error": "In 25 pure metals the vacancy's energy was 0.3 eV from the measured one on average and up to 1.1 eV off, and five vacancies other than O's in compounds with a gap were 0.2 to 1.1 eV too low; no alloy or metallic compound was checked, and of magnetic compounds only two oxides, whose O vacancies were 0.3 and 0.9 eV too high."}, "notes": ["Only the neutral defect was calculated, though in a crystal with a gap a charged one may cost less.", "An element's sites are numbered in the order in which the structure lists them.", "The remaining notes are on the crystal's structure and ground state.", "The gap in r²SCAN is typically 20 to 30% too narrow, by our tests."], "caution": "Some of these results are doubtful; see the notes after them.", "values": {"formation_energy_with_its_atom_put_in_its_element_eV": null, "element_as": null, "change_of_net_moment_muB": null}, "structure": {"cell": {"a": 11.768, "b": 5.973, "c": 4.969, "beta": 109.83}, "sites": [["Sr", "4i", 0.2778, 0, 0.8312], ["Ge", "2a", 0, 0, 0], ["Ge", "4h", 0, 0.2639, 0.5], ["O", "4i", 0.0936, 0, 0.3969], ["O", "4i", 0.3983, 0, 0.5256], ["O", "8j", 0.0904, 0.218, 0.8828]], "relaxed_in": "r²SCAN", "starting_structure": "a calculated one from the Alexandria database"}, "ground_state": {"method": "r²SCAN", "program": "dft", "energy_above_hull_meV_per_atom": 51, "magnetic_order": "none"}, "notes_on_the_results": {"notes": ["Another defect let the crystal relax to a form that is 3 meV per atom lower, so the crystal is unstable at 0 K.", "Its energy isn't settled. Of the 35 atoms over 5.1 Å away, it moves 1 by more than the 0.5 Å that is allowed. The largest such move is O's 0.80 Å, so the supercell may be too small for it, or the crystal unstable. In a supercell of 78 atoms that repeats every 10.1 Å, the calculation gave 8.13 eV for the vacancy on Ge2, against Ge (space group Fd-3m). The vacancy is set against the supercell relaxed without it, which lies 0.04 eV under the undistorted crystal. A lone vacancy's energy in this crystal may be very different, so nothing here counts as a value. A learned potential (PET-OMat) gave DFT its first guess. Nine further starting structures for DFT, on one of the sites, had a new bond or two between the vacancy's anions, or one anion moved into the empty site. Those gave no clearly lower form."]}, "run_times": {"this_property": ["The learned potential PET-OMat, relaxations of a supercell with a vacancy (77 atoms, 2 defect positions): 84 s on 16 vCPUs (AMD EPYC).", "r²SCAN relaxation in a fixed cell, 12 runs (8 k-points): from 36 s (77 atoms, 10 steps) to 5.2 min (77 atoms, spin-polarised, 12 steps) on 16 vCPUs, summing to 25 min.", "r²SCAN single point, 23 runs: from 31 s (77 atoms, 8 k-points, spin-polarised) to 1.8 min (78 atoms, 3×3×3 k-mesh) on 16 vCPUs, summing to 23 min.", "r²SCAN single point, 4 runs: from 4 s (13 atoms, 48 k-points) to 99 s (77 atoms, 8 k-points, spin-polarised) on 4 vCPUs, summing to 3.4 min.", "r²SCAN single point (77 atoms, 8 k-points): 31 s on 16 vCPUs (AMD EPYC).", "r²SCAN relaxation in a fixed cell (77 atoms, 8 k-points, 21 steps): 96 s on 16 vCPUs (AMD EPYC).", "Together these used 14 vCPU-hours.", "Its runs, timed or not, include those on the perfect crystal, but not any shared ones behind its element's energy."]}}